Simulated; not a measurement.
{"formula": "Na2MnSiO4", "space_group": "Pc", "property": "lattice thermal conductivity", "of": {"temperature_K": 300}, "method": {"name": "the phonons' Boltzmann equation with three-phonon, four-phonon and isotope scattering but none by spins, and wave-like tunnelling between branches, on forces from r²SCAN+U", "program": "The DFT code, phono3py 4.13 and FourPhonon 1.3, with our own scripts for the force constants", "known_error": "In our test of r²SCAN near 300 K on 44 crystals that are bonded in three dimensions, it lay typically 13% above single crystals' measured values and 50% above polycrystals', and one in ten was off by a factor of 2. None of those was a metal or a magnet, or held hydrogen."}, "notes": ["The crystal is taken as perfectly ordered, and any mixing of its elements on one kind of site, as in a solid solution, would usually lower the conductivity, and greatly if their masses differ widely.", "The conductivity is a mean over directions, for the perfect lattice as it is at 0 K, whether or not that survives to this temperature.", "The force constants were fitted to the forces in 70 randomly displaced supercells, with Born charges found by perturbation theory with PBEsol+U, on the crystal as relaxed in that, with a U of 3.9 eV on Mn.", "The forces are those of the antiferromagnetic state that was calculated, at 0 K. Heat that the spins carry is left out, and so is their scattering of phonons. That scattering would lower the lattice's part, above all where the spins are disordered. In our test at 300 K, MnF₂, MnO and MnTe, and NiO and Fe₂O₃ with a U, came out at 0.7 to 1.4 times their measured conductivities, but Cr₂O₃ at 3.4 times.", "The strongest bonds set the cubic forces' share, which says little of a loosely held atom.", "The carriers' medians are weighted by the heat that each mode carries, and that of the free path needn't be the product of the other two. These medians follow whichever modes still carry the heat, so more scattering can raise them.", "Branches are counted from the lowest at each wavevector.", "The phonons' mesh has 405 wavevectors, and a listed mode's share of the heat is that of all its equivalent wavevectors together. The modes nearest Γ also stand for the longer waves that the mesh misses, so their shares, and those of the lowest frequencies, depend on the mesh.", "Tunnelling between branches is in the conductivity, and is left out of the shares of the heat and of the medians.", "An element's sites are numbered in the order in which the structure lists them.", "The heat capacity and the diffusivity too are the vibrations' alone.", "Wavevectors q are in the reciprocal axes of the conventional cell.", "The remaining notes are on the crystal's structure and ground state.", "In our tests on oxides of divalent Mn or Ni, the gap in r²SCAN with a U was mostly too narrow, by up to 1.8 eV.", "r²SCAN+U can choose the wrong magnetic order, or give one to a crystal that really has none."], "structure": {"cell": {"a": 5.327, "b": 5.636, "c": 8.753, "beta": 127.24}, "sites": [["Na", "2a", 0, 0.1642, 0], ["Na", "2a", 0.2517, 0.3187, 0.7554], ["Mn", "2a", 0.7369, 0.3181, 0.2472], ["Si", "2a", 0.4858, 0.1843, 0.5016], ["O", "2a", 0.1601, 0.2036, 0.4811], ["O", "2a", 0.4206, 0.2959, 0.3075], ["O", "2a", 0.5884, 0.0953, 0.0224], ["O", "2a", 0.7641, 0.3312, 0.6946]], "relaxed_in": "r²SCAN+U (U = 1.7 eV on Mn)", "starting_structure": "a calculated one from the Open Quantum Materials Database"}, "values": {"conductivity_W_per_m_K": 4.7, "conductivity_by_axis_W_per_m_K": {"a": 4.9, "b": 3.9, "c": 5.2}, "isotopically_pure_conductivity_W_per_m_K": 4.7, "conductivity_in_100_nm_grains_W_per_m_K": 3.2, "conductivity_by_axis_within_one_100_nm_grain_W_per_m_K": {"a": 3.4, "b": 2.5, "c": 3.5}, "frequency_below_which_heat_is_carried_in_100_nm_grains_cm-1": {"50%": 67, "90%": 159}, "percent_of_heat_by_the_lowest_three_branches_in_100_nm_grains": 68, "lattice_thermal_diffusivity_mm2_per_s": 2.0, "isochoric_heat_capacity_MJ_per_m3_K": 2.37, "heat_carriers": {"median_free_path_nm": 42, "median_speed_km_per_s": 3.1, "median_lifetime_ps": 12, "percent_of_heat_capacity_that_carries_half_the_heat": 0.56}, "frequency_below_which_heat_is_carried_cm-1": {"50%": 55, "90%": 136}, "percent_of_heat_by_frequency_cm-1": {"0 to 40": 31, "40 to 60": 23, "60 to 80": 20, "80 to 100": 8, "100 to 120": 5, "120 to 140": 4, "140 to 160": 3, "160 to 180": 2, "over 180": 5}, "percent_of_heat_by_branch": {"1": 26, "2": 32, "3": 21, "4": 3, "5": 2, "6": 2, "7 to 48": 13}, "modes_that_carry_the_most_heat": [{"branch": 2, "at": "q = (0, 1/9, 0)", "equivalent_wavevectors": 2, "frequency_cm-1": 23, "speed_km_per_s": 3.4, "lifetime_ps": 80, "percent_of_heat": 3.1}, {"branch": 3, "at": "q = (1/9, 1/9, −1/5)", "equivalent_wavevectors": 4, "frequency_cm-1": 63, "speed_km_per_s": 5.8, "lifetime_ps": 12, "percent_of_heat": 2.9}, {"branch": 3, "at": "q = (1/9, 0, −1/5)", "equivalent_wavevectors": 2, "frequency_cm-1": 52, "speed_km_per_s": 6.2, "lifetime_ps": 17, "percent_of_heat": 2.9}, {"branch": 2, "at": "q = (0, 1/9, 1/5)", "equivalent_wavevectors": 4, "frequency_cm-1": 41, "speed_km_per_s": 3.5, "lifetime_ps": 30, "percent_of_heat": 2.7}, {"branch": 2, "at": "q = (0, 0, 1/5)", "equivalent_wavevectors": 2, "frequency_cm-1": 37, "speed_km_per_s": 3.8, "lifetime_ps": 41, "percent_of_heat": 2.6}, {"branch": 2, "at": "q = (1/9, 1/9, −1/5)", "equivalent_wavevectors": 4, "frequency_cm-1": 36, "speed_km_per_s": 3.7, "lifetime_ps": 26, "percent_of_heat": 2.5}, {"branch": 3, "at": "q = (1/9, 1/9, 0)", "equivalent_wavevectors": 4, "frequency_cm-1": 67, "speed_km_per_s": 5.9, "lifetime_ps": 9.8, "percent_of_heat": 2.5}, {"branch": 3, "at": "q = (0, 1/9, 0)", "equivalent_wavevectors": 2, "frequency_cm-1": 39, "speed_km_per_s": 5.8, "lifetime_ps": 22, "percent_of_heat": 2.4}], "heat_capacity_weighted_anharmonic_linewidth_percent_of_frequency": 2.7, "cubic_forces_at_classical_thermal_displacements_percent_of_harmonic": 17, "four_phonon_percent_of_heat_carrying_phonons_scattering": 12, "tunnelling_percent_of_conductivity": 8}, "ground_state": {"method": "r²SCAN+U", "program": "dft", "energy_above_hull_meV_per_atom": 0, "magnetic_order": "antiferromagnetic"}, "notes_on_the_results": {"notes": ["The conductivity would be 15% higher without four-phonon scattering, and unchanged in the relaxation-time approximation.", "Our own correction for the longest sound waves, which phono3py's mesh samples poorly, gives 17% of the conductivity.", "The grains' walls are taken to scatter every phonon. The conductivity in grains includes 0.36 W/(m K) of tunnelling, which was calculated again with the walls' scattering added to the modes' widths. The values by axis within one grain include tunnelling.", "Tunnelling isn't calculated again for the mean values without four-phonon scattering and with one isotope of each element, but is held at 0.36 W/(m K).", "By the fitted force constants, the lowest optical mode at Γ is 96 cm⁻¹, with 44% of its kinetic energy on Mn, 32% on O (11% on O2) and 22% on Na (19% on Na2); and the lowest mode of the waves that double the cell, at q = (1/2, 0, 0), is 55 cm⁻¹, with 42% of its kinetic energy on O (17% on O3), 35% on Na (21% on Na1 and 14% on Na2) and 22% on Mn. A mode can be low because its atoms are heavy, so these shares needn't show which atom is held most loosely.", "A separate calculation of its harmonic spectrum, by frozen waves, found no imaginary mode at its own wavevectors."]}, "run_times": {"this_property": ["Drawing of randomly displaced supercells: 4 s on 4 vCPUs (AMD EPYC).", "r²SCAN+U single point, 74 runs (spin-polarised): from 17 s (96 atoms, 4 k-points) to 63 s (160 atoms, 4 k-points) on 16 vCPUs (AMD EPYC), summing to 44 min.", "PBEsol+U single point (32 atoms, 3×3×3 k-mesh, spin-polarised): 37 s on 4 vCPUs (AMD EPYC).", "PBEsol+U single point (32 atoms, 120 k-points, spin-polarised): 29 s on 16 vCPUs (AMD EPYC).", "PBEsol+U relaxation (32 atoms, 3×3×3 k-mesh, spin-polarised, 5 steps): 18 s on 16 vCPUs (AMD EPYC).", "PBEsol+U single point with band energies, 2 runs (32 atoms, 120 k-points, spin-polarised): 35 s (bands at 10 k-points) and 43 s (bands at 44 k-points) on 16 vCPUs (AMD EPYC).", "PBEsol+U DFPT permittivity and Born charges with their ground state (32 atoms, 36 k-points, further k-points of its own for the field's response, spin-polarised): 59 s on 16 vCPUs (AMD EPYC).", "phono3py and FourPhonon, phonon Boltzmann transport with three-phonon scattering and randomly sampled four-phonon processes, after a fit of force constants to given forces (16 atoms, 405 three-phonon q-points): 8.2 min on 16 vCPUs (AMD EPYC).", "Together these used 15 vCPU-hours."]}}